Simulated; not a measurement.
{"formula": "CoS2", "space_group": "Pa-3", "property": "the elastic constants, and the bulk, shear and Young's moduli", "method": {"name": "small strains, starting from the crystal as relaxed in r²SCAN", "program": "our DFT code", "run_in": "r²SCAN", "as_run": ["Our DFT code strained the relaxed crystal, in r²SCAN."], "in_general": "The cell is strained slightly along each independent direction, its atoms are relaxed, and the elastic constants are read from the stresses, in the ground state's own method and magnetic order. The moduli are Hill's means for a dense polycrystal at 0 K. They say how a perfect crystal gives at first, and nothing of when it yields or breaks. Our DFT code, VASP or ABINIT gives the forces and stresses, and our own scripts fit the constants to them. Outside our DFT code they also relax the atoms, and they correct VASP's stress for its cutoff.", "caveats": ["The ground state's runs didn't search the filling of the open d or f shell, so a state of lower energy, perhaps with a gap, may have been missed."]}, "notes": ["Our DFT code strained the relaxed crystal, in r²SCAN."], "values": {"bulk_modulus_in_GPa": 116, "shear_modulus_in_GPa": 66, "Young's_modulus_in_GPa": 166}, "structure": {"cell": {"a": 5.527}, "sites": [["Co", "4a", 0, 0, 0], ["S", "8c", 0.3904, 0.3904, 0.3904]], "relaxed_in": "r²SCAN", "starting_structure": "a measured one from the Crystallography Open Database"}, "notes_on_the_results": {"notes": ["Elastic constants in GPa (atoms relaxed under strains of about 2%): C₁₁ = 185, C₁₂ = 82.0, C₄₄ = 77.6.", "A polycrystal, by Hill's mean: bulk modulus 116 GPa, shear modulus 65.8 GPa, Young's modulus 166 GPa, Poisson's ratio 0.26."]}, "run_times": {"this_calculation": ["Our DFT code, r²SCAN relaxation in a fixed cell for the elastic constants, 3 runs (12 atoms, 12×12×12 k-mesh, spin-polarised): from 46 s (1 step) to 24 min (4 steps) on 16 vCPUs, summing to 32 min."]}}